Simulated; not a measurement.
{"formula": "Sn2SbO6", "space_group": "P4_2/mnm", "property": "electric field gradients and quadrupole couplings", "method": {"name": "r²SCAN", "program": "dft", "known_error": "In our tests on 74 crystals, 83 quadrupole couplings of various elements lay typically 10% from the measured ones, and within 25% four times in five, though small ones can be far off."}, "notes": ["The gradients are for atoms at rest. Vzz is the tensor's principal value of largest size. A coupling is the size of eQVzz/h, for the isotope's tabulated quadrupole moment Q (Stone, IAEA, INDC(NDS)-0833, 2021). A site's number counts its element's sites in the structure's order.", "Spin–orbit coupling is left out, which can move the gradients at and beside Sn and Sb. In our tests it moved some heavy elements' by next to nothing, and Bi's in Bi₂Se₃ by over half."], "caution": "Some of these results are doubtful; see the notes after them.", "values": {"sites": {"Sn": {"Vzz_1e21_V_per_m2": 6.17, "asymmetry": 0.5}, "Sb": {"Vzz_1e21_V_per_m2": 4.56, "asymmetry": 0.58, "Vzz_axis": "at right angles to c", "isotope": "121Sb", "quadrupole_coupling_size_MHz": 59.9, "highest_NQR_line_MHz": 17.0}, "O1": {"Vzz_1e21_V_per_m2": -11.2, "asymmetry": 0.34, "isotope": "17O", "quadrupole_coupling_size_MHz": 6.95, "highest_NQR_line_MHz": 2.04}, "O2": {"Vzz_1e21_V_per_m2": -11.1, "asymmetry": 0.14, "isotope": "17O", "quadrupole_coupling_size_MHz": 6.87, "highest_NQR_line_MHz": 2.05}}}, "structure": {"cell": {"a": 4.816, "c": 9.77}, "sites": [["Sn", "4e", 0, 0, 0.3334], ["Sb", "2a", 0, 0, 0], ["O", "4f", 0.3066, 0.3066, 0], ["O", "8j", 0.306, 0.306, 0.3323]], "relaxed_in": "r²SCAN", "starting_structure": "a calculated one from the Alexandria database"}, "ground_state": {"method": "r²SCAN", "program": "dft", "energy_above_hull_meV_per_atom": 108, "magnetic_order": "none"}, "notes_on_the_results": {"notes": ["By Löwdin's projections, Sb's p orbital along the axis of Vzz holds 0.55 electrons, and the two across it 0.57 each on average. These counts move charge from anions to cations, so they compare only between sites with like neighbours, and to about 0.03 electron. In our tests an imbalance of under 0.2 electron followed the gradient poorly.", "At Sn, O1 and O2, a coarser mesh of k-points may change the gradient by up to a quarter, or by 0.04 × 10²¹ V/m² where it is small.", "The remaining notes are on the crystal's structure and ground state.", "By the formula's charges, its Sb has a partly filled s shell, so in the real crystal those ions may split into two valences and open a gap. In our tests BaBiO₃, SrBiO₃ and BiO₂ were metals with one Bi site, but had gaps in lower forms with two."]}, "run_times": {"this_property": ["r²SCAN single point with electric field gradients (18 atoms, 800 k-points): 16 s on 16 vCPUs (Intel Xeon).", "r²SCAN single point with electric field gradients (18 atoms, 384 k-points): 22 s on 4 vCPUs (AMD EPYC).", "r²SCAN single point (18 atoms, 384 k-points): 41 s on 4 vCPUs (Intel Xeon).", "Together these used 8.5 vCPU-minutes."]}}